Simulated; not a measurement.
{"formula": "WMoSe4", "space_group": "P-6m2", "property": "a calculation that gave no result", "of": {"calculation": "the study of a defect in HSE06", "settings": {"put": "Re", "on": "Mo"}}, "method": {"name": "the study of a defect in HSE06, for the crystal as relaxed in r²SCAN+rVV10", "program": "VASP 6.6.1"}, "caution": "The crystal's structure or ground state is in some doubt; see the notes after the results.", "structure": {"cell": {"a": 3.305, "c": 13.125}, "sites": [["W", "1a", 0, 0, 0], ["Mo", "1d", "1/3", "2/3", 0.5], ["Se", "2h", "1/3", "2/3", 0.1267], ["Se", "2i", "2/3", "1/3", 0.3737]], "relaxed_in": "r²SCAN+rVV10", "starting_structure": "a calculated one from the Open Quantum Materials Database"}, "ground_state": {"method": "r²SCAN+rVV10", "program": "our DFT code", "energy_above_hull_meV_per_atom": 3, "magnetic_order": "none"}, "notes_on_the_results": {"notes": ["Not enough of the hybrid's runs finished soundly to give an energy.", "The remaining notes are on the crystal's structure and ground state.", "The crystal's relaxation began in space group Amm2 with 6 atoms in the primitive cell, and ended within 0.03 Å of the higher symmetry of space group P-6m2.", "At its size, the gap in r²SCAN+rVV10 is typically 20 to 40% too narrow, by our tests, and can be under half the real one."]}, "run_times": {"this_calculation": ["Our DFT code, r²SCAN single point, 2 runs (6 atoms): 6 s (96 k-points) and 13 s (363 k-points) on 4 vCPUs (AMD EPYC).", "Our DFT code, r²SCAN single point with band energies, 4 runs (6 atoms): from 12 s (96 k-points, bands at 131 k-points) to 16 s (96 k-points, bands at 56 k-points) on 4 vCPUs (AMD EPYC), summing to 55 s.", "Our DFT code, HSE06 single point with band energies (6 atoms, 128 k-points, bands at 4 k-points): 72 s on 16 vCPUs (AMD EPYC).", "Our DFT code, r²SCAN DFPT Γ-point phonons, permittivity and Born charges with their ground state (6 atoms, 200 k-points, further k-points of its own for the field's response): 44 s on 16 vCPUs (AMD EPYC).", "pydefect, finite-size charge corrections, 15 runs: 2 s each on 4 vCPUs (Intel Xeon), summing to 30 s."]}}